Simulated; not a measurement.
{"formula": "HfZrFeRu", "space_group": "F-43m", "property": "magnetic moments under pressure", "method": {"name": "r²SCAN, from cells of slightly less and more volume with the shape and atoms relaxed, at 0 K", "program": "dft", "known_error": "In our tests of r²SCAN on three strongly magnetic metals, the net moment's fall with pressure was within 12% of the measured one in two of them, but three times too small in YFe₂, and in 29 crystals whose d ln m/d ln V was 1 or more, another meta-GGA found no magnetic order in half, and typically differed by a factor of two in the rest."}, "notes": ["The values leave out spin–orbit coupling.", "The remaining notes are on the crystal's structure and ground state.", "r²SCAN puts the magnetic metals Cr, Fe and Co too low in energy beside many of their compounds, so one that has been made can seem unstable, most of all where that element is among its competing phases.", "r²SCAN can give a metal moments that are too large, or that the real one lacks, and can choose the wrong order."], "caution": "The crystal's structure or ground state is in some doubt; see the notes after the results.", "values": {"log_moment_slope_with_log_volume": 2.84, "hydrostatic_bulk_modulus_GPa": 172}, "structure": {"cell": {"a": 6.418}, "sites": [["Hf", "4a", 0, 0, 0], ["Zr", "4b", 0.5, 0.5, 0.5], ["Fe", "4c", 0.25, 0.25, 0.25], ["Ru", "4d", 0.75, 0.75, 0.75]], "relaxed_in": "r²SCAN", "starting_structure": "a calculated one from the Alexandria database"}, "ground_state": {"method": "r²SCAN", "program": "dft", "energy_above_hull_meV_per_atom": 93, "magnetic_order": "antiferromagnetic"}, "notes_on_the_results": {"notes": ["With 2% less and more volume (steps of 0.02 in ln V), and the shape and atoms relaxed, in the same magnetic order, the pressure changes by +3.61 and −3.29 GPa, which is a bulk modulus of 172 GPa.", "The integral of the spin density's size, which is 0.48 μB per atom, changes by −5.52% when squeezed and by +5.85% when stretched, so d ln m/d ln V is 2.84.", "The remaining notes are on the crystal's structure and ground state.", "In its magnetic order, a distortion strains the crystal by up to 0.3%, which is averaged out in the structure that is given."]}, "run_times": {"this_property": ["r²SCAN relaxation in a fixed cell, 7 runs (8 atoms, 640 k-points, spin-polarised, 1 step): 12 to 27 s each on 16 vCPUs, summing to 2.0 min."]}}